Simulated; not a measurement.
{"formula": "Ag3BiO3", "space_group": "I4_1", "property": "point defect", "of": {"defect": "Bi on Ag's site", "site": ["Ag", "8b", 0.0263, 0.5886, 0.1168]}, "method": {"name": "r²SCAN supercell at one k-point, searched from several starting structures in PBEsol, corrected for its size, and set against HSE06's band edges", "program": "VASP 6.6.1, with our DFT code for the band edges and the permittivity, and pydefect 0.10.1 for the correction"}, "notes": ["The remaining notes are on the crystal's structure and ground state.", "r²SCAN puts Cu's and Ag's filled d levels too high, so such a compound's gap is typically 0.8 to 1.5 eV too narrow, and can close."], "caution": "Some of these results are doubtful; see the notes after them.", "values": {"host_band_gap_eV": 2.62, "stable_charges": [2, 0, -1, -2], "further_charges_may_be_stable": true, "transition_levels": [{"charges": "+2/0", "above_valence_band_eV": 1.74, "below_conduction_band_eV": 0.88}, {"charges": "0/-1", "above_valence_band_eV": 1.84, "below_conduction_band_eV": 0.78}, {"charges": "-1/-2", "above_valence_band_eV": 1.88, "below_conduction_band_eV": 0.74}], "formation_energy_with_fermi_level_at_valence_band_top_eV": {"+2": -0.16, "+1": 1.58, "0": 3.31, "-1": 5.15, "-2": 7.03}, "formation_energy_with_fermi_level_in_mid_gap_eV": 2.46, "growth_for_these_energies": {"chemical_potentials_from_elements_at_0_K_eV": {"Bi": -2.45, "Ag": 0.0}, "in_equilibrium_with": ["solid Bi₂O₃ from the Materials Project", "solid Ag₅BiO₄ from the Materials Project", "solid Ag₃O from the Materials Project"]}, "unpaired_electrons": {"+2": 0, "0": 0, "-1": 1, "-2": 0}, "capture_of_a_carrier": {"charge_before": 0, "captures": "hole", "zero_phonon_line_eV": 1.73, "relaxation_energy_eV": 0.98, "mean_phonon_energy_meV": 17, "huang_rhys_factor": null, "classical_barrier_to_nonradiative_capture_eV": 0.14, "emission_peak_if_radiative_eV": 0.75, "emission_width_at_300_K_eV": 0.54}}, "structure": {"cell": {"a": 14.276, "c": 8.783}, "sites": [["Ag", "8b", 0.0001, 0.2295, 0], ["Ag", "8b", 0.0263, 0.5886, 0.1168], ["Ag", "8b", 0.054, 0.4095, 0.7849], ["Ag", "8b", 0.0595, 0.9169, 0.2253], ["Ag", "8b", 0.1449, 0.1965, 0.7666], ["Ag", "8b", 0.1492, 0.7158, 0.2464], ["Bi", "8b", 0.0986, 0.7783, 0.6299], ["Bi", "8b", 0.0994, 0.2716, 0.3777], ["O", "8b", 0.0376, 0.9075, 0.6637], ["O", "8b", 0.0354, 0.3994, 0.3377], ["O", "8b", 0.0443, 0.2822, 0.6525], ["O", "8b", 0.0429, 0.7945, 0.3617], ["O", "8b", 0.1254, 0.245, 0.1317], ["O", "8b", 0.1277, 0.7558, 0.8762]], "relaxed_in": "r²SCAN", "starting_structure": "a measured one from the Crystallography Open Database"}, "ground_state": {"method": "r²SCAN", "program": "our DFT code", "energy_above_hull_meV_per_atom": 3, "magnetic_order": "none"}, "notes_on_the_results": {"notes": ["Charges from +4 to −2 were calculated, in a supercell of 112 atoms whose images lie 11.0 Å apart. There, at one mean-value k-point, away from Γ, VASP relaxed 31 defect structures with PBEsol, and then, with r²SCAN, the best at each charge that the defect held. A relaxation stops, often at its first step in the second functional, once it is predicted to gain under 4 meV more in the first or 8 meV in the second, and that gain is counted. One that runs out of steps may have up to 50 meV left. The size correction (after Kumagai and Oba) uses a static permittivity of 15.0 to 17.0 by axis. Of three sites it is on the one that is lowest at a charge of +4, by 0.35 and 0.47 eV in PBEsol. Its other charges were started only there, and on another site its levels may differ. Of the six sites that Ag has, only three were calculated.", "Aligned by the mean electrostatic potential, HSE06's valence-band top lies 0.59 eV below r²SCAN's, and its conduction-band bottom 0.18 eV above r²SCAN's, whose gap is 1.85 eV with the supercell's settings. These values leave out spin–orbit coupling, which narrows the ground state's gap by 0.08 eV. Unless it is said below, a deep level stays put while those edges move, so its depth changes by that edge's shift.", "The level (+2/0) takes more than one electron at once, but there the charge +1 lies 0.01 eV higher, so near that a negative U isn't shown.", "At a charge of +2, it has 4 O at 2.18 to 2.39 Å, where Ag had 2 O at 2.14 Å, and lies 0.9 Å off the site, and one O atom has moved 1.1 Å towards the defect's site. At a charge of 0, it has 3 O at 2.31 to 2.46 Å and 1 Ag at 2.75 Å, where Ag had 2 O at 2.14 Å and 1 Ag at 2.77 Å, and lies 0.9 Å off the site, and one Ag atom has moved 1.1 Å away from the defect's site. At a charge of −1, with one unpaired electron and 34% of the atoms' spin on one Bi, it has 2 O at 2.34 to 2.37 Å and 2 Ag at 2.79 to 2.84 Å, where Ag had 2 O at 2.14 Å and 2 Ag at 2.64 to 2.77 Å, and lies 0.3 Å off the site, and one O atom has moved 1.1 Å away from the defect's site. At a charge of −2, it has 2 O at 2.35 to 2.42 Å and 3 Ag at 2.77 to 2.83 Å, where Ag had 2 O at 2.14 Å and 2 Ag at 2.64 to 2.77 Å, and lies 0.3 Å off the site, and one O atom has moved 1.2 Å away from the defect's site.", "By these energies the crystal can't form from O₂ at 1000 K and 1 bar (−1.10 eV for O), so, of the growths that its competing phases allow, the one that needs the least of that gas is taken, whether or not it is the best. These energies put the crystal 3 meV per atom above its competing phases of other formulas, which is within the functional's error, so it is taken as level with them, which narrows the chemical potentials' range or fixes them.", "At a charge of 0 the defect can capture a hole from the valence-band top, which frees 1.73 eV. The atoms then move, by 20.6 amu^½ Å in mass-weighted distance, and give 0.98 eV to phonons, so the emission peaks at 0.75 eV. Of that relaxation, 0.15 eV is the correction for the cell's size, mostly for the ions' polarisation beyond it. The motion and its forces are only those within the cell. By the forces that set off that motion, the phonons' mean energy is 17 meV, and so the Huang–Rhys factor is 57. That makes the band 0.31 eV wide at half its height in the cold, and 0.54 eV at 300 K. The two states' parabolas cross 0.14 eV up, which is the classical barrier to capture without light. Any error in HSE06's gap passes into these energies. This capture is at the level (+1/0), 1.73 eV above the valence-band top and 0.89 eV below the conduction-band bottom. That isn't among the levels above, since the state at a charge of +1 misses being stable by 0.01 eV where it comes nearest. In that state, with one unpaired electron and 44% of the atoms' spin on one Bi, it has 4 O at 2.27 to 2.71 Å, where Ag had 2 O at 2.14 Å, and lies 1.0 Å off the site, and one Ag atom has moved 1.2 Å away from the defect's site. Stiff modes rule the phonons' mean energy, and far softer ones the atoms' motion, so that Huang–Rhys factor can't be trusted. In our tests in GaN, this method's emission peaks were 0.15 to 0.9 eV too low.", "With the Fermi level less than 0.08 eV above the valence-band top its energy is below zero, so it would form until it had pushed the Fermi level back.", "The charge −1 is stable by only 0.02 eV, which is within this method's error, so it may not be stable at all. Only the nearest neighbours are listed, so longer bonds may be left out. In such a compound of Bi, HSE06's gap may be too wide as well as too narrow, and the levels' depths err with it. The edges' error also passes into the formation energies of charged states, and of those with a shallow or localised carrier."], "on_the_method": {"known_error": "This sort of defect wasn't checked systematically, but donors' levels deeper than 0.1 eV were 0.4 eV from measured ones on average, and anion vacancies' 0.6 eV; formation energies were 0.5 eV off for Schottky and Frenkel pairs, nearly all in halides, and a like calculation of neutral oxygen vacancies was 0.8 eV off."}}, "run_times": {"this_property": ["Our DFT code, HSE06 single point with band energies (56 atoms, 2×2×2 k-mesh, bands at 2 k-points): 8.8 min on 32 vCPUs (Intel Xeon).", "Our DFT code, r²SCAN single point with band energies (56 atoms, 24 k-points, bands at 4 k-points): 39 s on 16 vCPUs (Intel Xeon).", "Our DFT code, r²SCAN DFPT Γ-point phonons, permittivity and Born charges with their ground state (56 atoms, 3×3×3 k-mesh, further k-points of its own for the field's response): 21 min on 16 vCPUs (Intel Xeon).", "pydefect, finite-size charge corrections, 29 runs: 2 to 3 s each on 4 vCPUs (AMD EPYC), summing to 62 s.", "Its runs, timed or not, include those on the perfect crystal, and any on an element, but not those behind its hull of competing phases."]}}